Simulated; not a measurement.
{"formula": "SrCu4As2", "space_group": "R-3m", "property": "Seebeck coefficient against doping and temperature", "of": {"carriers": "electrons"}, "method": {"name": "Boltzmann equation at a constant relaxation time, on r²SCAN's bands with spin–orbit coupling", "program": "The DFT code and BoltzTraP2 26.3.1", "known_error": "In our tests on six undoped semimetals at 300 K, it had the wrong sign in four, and missed the measured coefficients by 9 to 177 μV/K. In later tests with the DFT code on ScAs and WSi₂, whose bands overlap by over 1 eV, it had the right signs, and missed their small coefficients by up to 7 μV/K. Our only test on a doped crystal whose bands overlap by over 0.1 eV in r²SCAN was Cu₃SbSe₄, which is really a semiconductor, and there it missed measured coefficients by up to 340 μV/K."}, "notes": ["Each mass is that of one parabolic band with as many electrons and the same conductivity or Seebeck coefficient. Those are of the electrons alone, and count the undoped crystal's own among them.", "The values without an axis are for grains of all orientations side by side.", "While one sign of carrier conducts, the coefficient depends on how the relaxation time changes with energy, and not on its length. The second set of values has scattering in proportion to the density of states, which in doped crystals missed measurements by more, nearly always falling short, and sometimes had the wrong sign. Among undoped semimetals it had the measured sign in CoSi, NbP, NbAs, TaAs and ScAs, but on r²SCAN's bands not in Fe₂VAl.", "Doping only moves the Fermi level in the static crystal's bands, which is crude at 10²¹ per cm³. Phonon drag and polarons are left out, and whether the crystal can be so doped or so heated isn't calculated."], "caution": "Some of these results are doubtful; see the notes after them.", "structure": {"cell": {"a": 4.159, "c": 23.598}, "sites": [["Sr", "3a", 0, 0, 0], ["Cu", "6c", 0, 0, 0.1447], ["Cu", "6c", 0, 0, 0.4412], ["As", "6c", 0, 0, 0.2476]], "relaxed_in": "r²SCAN", "starting_structure": "a measured one from the Crystallography Open Database"}, "values": {"net_doping_per_cm3": [1e+18, 1e+19, 1e+20, 1e+21], "seebeck_coefficient_microvolt_per_K": {"300 K": [-13, -13, -13, -9], "600 K": [-19, -19, -19, -17], "900 K": [-19, -19, -20, -20]}, "seebeck_coefficient_with_scattering_by_density_of_states_microvolt_per_K": {"300 K": [-19, -19, -18, -13], "600 K": [-30, -30, -30, -25], "900 K": [-35, -35, -35, -33]}, "seebeck_coefficient_by_axis_microvolt_per_K": {"a": {"300 K": [-8, -8, -7, -4], "600 K": [-7, -7, -7, -7], "900 K": [-1, -1, -1, -5]}, "c": {"300 K": [-28, -28, -27, -19], "600 K": [-51, -50, -49, -37], "900 K": [-68, -67, -66, -53]}}, "conductivity_over_relaxation_time_1e18_per_ohm_m_s": {"300 K": [170, 170, 170, 190], "600 K": [170, 170, 170, 190], "900 K": [170, 170, 180, 190]}, "conductivity_over_relaxation_time_by_axis_1e18_per_ohm_m_s": {"a": {"300 K": [180, 180, 180, 200], "600 K": [180, 180, 190, 190], "900 K": [190, 190, 190, 190]}, "c": {"300 K": [140, 140, 150, 190], "600 K": [140, 140, 150, 180], "900 K": [150, 150, 150, 180]}}, "undoped_seebeck_coefficient_microvolt_per_K": {"300 K": -13, "600 K": -19, "900 K": -19}, "undoped_seebeck_coefficient_with_scattering_by_density_of_states_microvolt_per_K": {"300 K": -19, "600 K": -30, "900 K": -35}, "undoped_seebeck_coefficient_by_axis_microvolt_per_K": {"a": {"300 K": -8, "600 K": -7, "900 K": -1}, "c": {"300 K": -28, "600 K": -51, "900 K": -68}}, "undoped_conductivity_over_relaxation_time_1e18_per_ohm_m_s": {"300 K": 170, "600 K": 170, "900 K": 170}, "undoped_conductivity_over_relaxation_time_by_axis_1e18_per_ohm_m_s": {"a": {"300 K": 180, "600 K": 180, "900 K": 190}, "c": {"300 K": 140, "600 K": 140, "900 K": 150}}, "undoped_carriers_of_each_sign_per_cm3": {"300 K": 1.3e+21, "600 K": 1.4e+21, "900 K": 1.5e+21}, "fermi_level_above_the_conduction_band_bottom_eV": {"300 K": [0.34, 0.34, 0.35, 0.43], "600 K": [0.34, 0.34, 0.35, 0.43], "900 K": [0.35, 0.35, 0.36, 0.43]}, "conductivity_mass_in_electron_masses": {"300 K": [0.4, 0.4, 0.4, 0.44], "600 K": [0.41, 0.41, 0.41, 0.45], "900 K": [0.43, 0.43, 0.43, 0.46]}, "seebeck_mass_in_electron_masses": {"300 K": [1.4, 1.4, 1.3, 1.1], "600 K": [1.3, 1.3, 1.3, 1.1], "900 K": [1.2, 1.2, 1.2, 1.1]}, "highest_power_factor_over_relaxation_time_1e10_W_per_m_K2_s": {"300 K": 3.0, "600 K": 6.4, "900 K": 7.8}, "doping_at_that_power_factor_per_cm3": {"300 K": 1e+17, "600 K": 2e+20, "900 K": 8e+20}, "seebeck_coefficient_at_that_power_factor_microvolt_per_K": {"300 K": -13, "600 K": -19, "900 K": -20}, "overlap_of_these_bands_eV": 0.86}, "ground_state": {"method": "r²SCAN", "program": "dft", "energy_above_hull_meV_per_atom": 28, "magnetic_order": "none"}, "notes_on_the_results": {"notes": ["The undoped crystal's own electrons and holes change the coefficient by 10 μV/K or more up to 10²¹ per cm³ at 300 K, up to 10²¹ at 600 K and up to 10²¹ at 900 K, and the second set's often at heavier doping and lower temperature too. Those values hang on the overlap, and on giving electrons and holes the same relaxation time. r²SCAN can close a real gap. HSE06 gives these bands no gap.", "The bands have an overlap of 0.86 eV, against an overlap of 0.83 eV without spin–orbit coupling. A narrow gap or an overlap can change much with the method, and these results with it.", "Within 0.3 eV of their bottom, the conduction bands have minima at the zone-boundary point k = (0, 0.5, 1) (3 valleys). Here k is in the reciprocal axes of the conventional cell. Valleys with a barrier of under 15 meV between them count as one.", "BoltzTraP2 interpolated the bands from 802 k-points that symmetry leaves distinct, and misses further points in and around the overlap by about 3 meV.", "If the real crystal has a gap, even HSE06 may leave it too narrow or closed, since the structure was relaxed without one, which can move the bonds that set it.", "The undoped values hang on the overlap, and the coefficient above all on the assumption that electrons and holes have the same relaxation time.", "The highest power factor is sought among the dopings of 10¹⁷ to 10²¹ per cm³ that give the coefficient the carriers' own sign, and leave the Fermi level within 0.5 eV of the overlap. At 300 K it is still rising at one of those limits. At 300, 600 and 900 K its coefficient is under 100 μV/K in size, so the carriers' own conduction of heat would leave a poor thermoelectric."]}, "run_times": {"this_property": ["r²SCAN+SOC single point with band energies, 4 runs (7 atoms, 500 k-points): from 18 s (bands at 48 k-points) to 52 s (bands at 254 k-points) on 16 vCPUs (AMD EPYC), summing to 2.6 min.", "BoltzTraP2, band interpolation and Boltzmann transport (7 atoms, 8 bands, 802 irreducible k-points): 34 s on 4 vCPUs (Intel Xeon).", "BoltzTraP2, band interpolation and search for valleys (7 atoms, 8 bands, 802 irreducible k-points): 29 s on 4 vCPUs (Intel Xeon).", "Together these used 47 vCPU-minutes."]}}